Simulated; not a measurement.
{"formula": "NiZn2Si2", "space_group": "C2/m", "property": "orbital make-up of the electronic states", "method": {"name": "r²SCAN, with Löwdin's projections of the states", "program": "our DFT code", "known_error": "In our tests on 61 crystals, our DFT code and VASP agreed within 0.05 eV on a centre and 1 point on a share nine times in ten, but another choice of orbitals often changes a share by 10 to 60% of itself, and typically moves a centre by 0.1 eV, or by 0.3 for an early metal's d and 0.7 for a metal's p."}, "notes": ["Our DFT code projects the states on free atoms' orbitals, made orthogonal by Löwdin's method, and our own script averages over energy, so counts and shares are approximate.", "A shell's centre is the mean energy of the middle 80% of its filled states, over all its element's atoms, and its marks are the means around their 10% and 90% points. Its count includes its share of the bonds, so a formally empty shell has one too.", "In our tests against measurement (in arXiv:1505.05245 and arXiv:2007.11150), r²SCAN put the d states of Zn and Cd 1.6 to 3.2 eV too high.", "Energies are from the Fermi level, and states are counted down to −12 eV, or −17 for Zn 3d and Si 3p. A shell may have gaps between its marks, so its centre is a mean and needn't be a level. Weight in a distant band can pull a mark far out, and the centre too.", "Densities of states are of both spins, and are converged to about 5%, except beside narrow peaks and in dips. Those at the Fermi level are averaged over about 0.1 eV, so beside a steep edge they take in its tail.", "The rest of the states lies in shells that aren't named, such as most elements' outer s, or in no orbital, as between the atoms. Most metals' empty p shells aren't projected on, so their neighbours' counts and shares take in part of that weight."], "structure": {"cell": {"a": 8.51, "b": 3.619, "c": 9.13, "beta": 96.87}, "sites": [["Ni", "4i", 0.1936, 0, 0.3152], ["Zn", "4i", 0.0951, 0, 0.6989], ["Zn", "4i", 0.4305, 0, 0.8511], ["Si", "4i", 0.2808, 0, 0.0857], ["Si", "4i", 0.3616, 0, 0.5361]], "relaxed_in": "r²SCAN", "starting_structure": "a calculated one from the Alexandria database"}, "values": {"filled_shells": {"Ni 3d": {"electrons_per_atom": 9.0, "centre_eV": -2.79, "lower_mark_eV": -4.4, "upper_mark_eV": -1.6}, "Zn 3d": {"electrons_per_atom": 10.0, "centre_eV": -7.73, "lower_mark_eV": -8.2, "upper_mark_eV": -7.1}, "Si 3p": {"electrons_per_atom": 3.3, "centre_eV": -4.46, "lower_mark_eV": -9.0, "upper_mark_eV": -1.1}}, "states_at_the_fermi_level_per_eV_per_atom": 0.23, "mean_states_per_eV_per_atom_in_ranges_from_the_fermi_level": {"−1.5 to 0 eV": 0.32, "−0.3 to 0 eV": 0.25, "0 to 0.3 eV": 0.18, "0 to 1.5 eV": 0.24}, "shares_at_the_fermi_level_percent": {"Si 3p": 40, "Ni 3d": 25, "Zn 3d": 2, "the rest": 33}, "states_at_the_fermi_level_per_eV_per_atom_of_its_element": {"Ni 3d": 0.28, "Zn 3d": 0.011, "Si 3p": 0.23}}, "ground_state": {"method": "r²SCAN", "program": "our DFT code", "energy_above_hull_meV_per_atom": 115, "magnetic_order": "none"}, "notes_on_the_results": {"notes": ["Within 1.5 eV of the Fermi level the density of states, per eV and atom and averaged over about 0.1 eV, is highest (0.40) at the lower end of that range. Within 1.5 eV of the Fermi level it is lowest (0.14) at +0.40 eV."]}, "run_times": {"this_property": ["Our DFT code, r²SCAN single point with density of states (10 atoms, 484 k-points, 3,200-point k-mesh for the density of states): 50 s on 16 vCPUs (Intel Xeon)."]}}